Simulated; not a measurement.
{"formula": "CuFeS2", "space_group": "I-42d", "property": "relaxed structure and ground state", "method": {"name": "PBE", "program": "dft", "in_general": "The crystal is relaxed with density functional theory in a plane-wave PAW code, using PBE, a GGA functional, with spin. DFT starts from a learned potential's guess (PET-MAD or PET-OMat) where that lies near the starting structure, and from the starting structure too where the guess goes far. A few collinear magnetic orders are tried wherever a moment survives, and the relaxation keeps the starting symmetry unless such an order lowers it. All this is at 0 K, for perfectly ordered crystals, without zero-point energy, spin–orbit coupling, a Hubbard U or long-range dispersion forces.", "caveats": ["The ground state's runs didn't search the filling of the open d or f shell, so a state of lower energy, perhaps with a gap, may have been missed."]}, "values": {"volume_Å3_per_atom": 17.96, "density_g_per_cm3": 4.24, "formation_energy_eV_per_atom": -0.376, "band_gap_eV": 0.0, "magnetic_order": "antiferromagnetic", "net_spin_moment_μB_per_formula_unit": 0.0, "largest_atomic_spin_moment_μB": 2.94}, "structure": {"cell": {"a": 5.261, "c": 10.378}, "sites": [["Cu", "4a", 0, 0, 0], ["Fe", "4b", 0, 0, 0.5], ["S", "8d", 0.2599, 0.25, 0.125]], "relaxed_in": "PBE", "starting_structure": "a measured one from the Crystallography Open Database", "before_relaxation": {"space_group": "I-42d", "cell": {"a": 5.289, "c": 10.422}, "sites": [["Cu", "4a", 0, 0, 0], ["Fe", "4b", 0, 0, 0.5], ["S", "8d", 0.2574, 0.25, 0.125]]}}, "measured": ["Measured at an unlisted temperature: a = 5.289 Å and c = 10.422 Å (Elliot, Acta Crystallographica B, 2010; COD 2104742). The relaxed volume is 1.5% smaller. In the measured cell, the relaxed fractional coordinates put every atom within 0.02 Å of its measured place."], "notes_on_the_results": {"notes": ["Relaxed CuFeS₂: space group I-42d, 8 atoms in the primitive cell, 17.96 Å³ per atom, 4.24 g/cm³", "Neighbours: Cu has 4 S at 2.30 Å [CuS₄ tetrahedron]. Fe has 4 S at 2.24 Å [FeS₄ tetrahedron]. S has 2 Fe at 2.24 Å and 2 Cu at 2.30 Å. The shortest Cu–Cu distance is 3.69 Å, Cu–Fe 3.69 Å and Fe–Fe 3.69 Å.", "Formation energy: −0.376 eV per atom, from fcc Cu (space group Fm-3m), ferromagnetic bcc Fe (space group Im-3m) and orthorhombic S₈ (space group Fddd).", "Magnetism: antiferromagnetic, with no net moment. Spins are opposed in all of the Fe–Fe pairs at 3.69 Å and in none at 5.26 Å. The spins form alternating (001) layers, 2.6 Å apart. The moments within atomic spheres, whose radii are about 0.4 of each atom's shortest bond and so grow with it, are Fe ±2.94 μB.", "This is the lowest state found from 11 collinear starts. On the structure relaxed from parallel spins, rougher runs with fewer k-points give the states these energies in meV per Fe, by the share of Fe–Fe pairs that are opposed: this order (all at 3.69 Å and none at 5.27 Å), −394; 3/4 at 3.69 Å and half at 5.27 Å, −323; half at 3.69 Å and all at 5.27 Å, −201; half at 3.69 Å and none at 5.27 Å, −198; parallel, 0. With each relaxed and with the full k-points, this state lies 400 meV per Fe below parallel spins. The list leaves out further states, from −99 up.", "Band gap (PBE): none, or under 0.05 eV, as the valence and conduction bands touch or nearly do. The density of states at the Fermi level, averaged over about 0.1 eV, is 0.13 per eV per atom."]}, "run_times": {"this_calculation": ["PBE single point, 13 runs: from 3 s (8 atoms, 245 k-points, light settings) to 58 s (16 atoms, 128 k-points, spin-polarised, light settings) on 4 vCPUs, summing to 3.8 min.", "PBE single point, 3 runs (16 atoms, 128 k-points, spin-polarised, light settings): 16 to 21 s each on 16 vCPUs (AMD EPYC), summing to 57 s.", "PBE relaxation, 2 runs (8 atoms, 245 k-points): 38 s (7 steps) and 1.7 min (spin-polarised, 11 steps) on 4 vCPUs (AMD EPYC).", "PBE relaxation, 2 runs (spin-polarised): 23 s (8 atoms, 245 k-points, 4 steps) and 79 s (16 atoms, 128 k-points, 6 steps) on 16 vCPUs.", "PBE single point with band energies, 2 runs (8 atoms, 600 k-points, spin-polarised): 47 s (bands at 756 k-points) and 58 s (bands at 231 k-points) on 16 vCPUs.", "PBE single point with band energies, 2 runs (8 atoms, 600 k-points, spin-polarised): 46 s (bands at 31 k-points) and 83 s (bands at 15 k-points) on 4 vCPUs.", "Together these used 1.7 vCPU-hours."]}}